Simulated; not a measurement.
{"formula": "Ba2YMoO6", "space_group": "I4/mmm", "property": "electric field gradients and quadrupole couplings", "method": {"name": "r²SCAN+U (U = 2.7 eV on Mo)", "program": "dft", "known_error": "In our tests on 74 crystals, none a known magnet or with a U, 83 quadrupole couplings lay typically 10% from the measured ones, but small ones can be far off, and in four salts with nearly degenerate d orbitals Fe's Mössbauer splittings were mostly 1.6 to 3 times too large."}, "notes": ["The gradients are for atoms at rest. Vzz is the tensor's principal value of largest size. A coupling is the size of eQVzz/h, for the isotope's tabulated quadrupole moment Q (Stone, IAEA, INDC(NDS)-0833, 2021). A site's number counts its element's sites in the structure's order.", "The gradients are those of the magnetic state, whose order, uneven filling of the orbitals or slight distortion can give a site a gradient or an asymmetry that the structure's symmetry forbids. Where it makes a site's atoms differ, the largest is given. An NQR line leaves out the hyperfine field of that order, which would split it.", "The remaining notes are on the crystal's structure and ground state.", "The gap in r²SCAN+U may be too narrow, but a U on Mo or W can also open a gap in a crystal that is really a metal.", "r²SCAN+U can choose the wrong magnetic order, or give one to a crystal that really has none.", "A U can give moments to a compound with one d electron that really has none, as it does the metal SrVO₃, and VO₂, whose ions really pair.", "With a U, an order of the d orbitals can distort a crystal far more than it really does."], "caution": "The crystal's structure or ground state is in some doubt; see the notes after the results.", "structure": {"cell": {"a": 5.993, "c": 8.303}, "sites": [["Ba", "4d", 0, 0.5, 0.25], ["Y", "2a", 0, 0, 0], ["Mo", "2b", 0, 0, 0.5], ["O", "4e", 0, 0, 0.2701], ["O", "8h", 0.2623, 0.2623, 0]], "relaxed_in": "r²SCAN+U (U = 2.7 eV on Mo)", "starting_structure": "a calculated one from the Materials Cloud three-dimensional crystals database, as copied in the data set Massive Atomic Diversity"}, "values": {"sites": {"Ba": {"Vzz_1e21_V_per_m2": -3.64, "asymmetry": 0.01, "isotope": "137Ba", "quadrupole_coupling_size_MHz": 20.8, "highest_NQR_line_MHz": 10.4}, "Y": {"Vzz_1e21_V_per_m2": 2.99, "asymmetry": 0.04}, "Mo": {"Vzz_1e21_V_per_m2": 6.53, "asymmetry": 0.0, "isotope": "95Mo", "quadrupole_coupling_size_MHz": 3.48, "highest_NQR_line_MHz": 1.04}, "O1": {"Vzz_1e21_V_per_m2": -0.75, "asymmetry": 0.0, "Vzz_axis": "along c (towards a neighbouring Mo)", "isotope": "17O", "quadrupole_coupling_size_MHz": 0.463, "highest_NQR_line_MHz": 0.139}, "O2": {"Vzz_1e21_V_per_m2": -2.4, "asymmetry": 0.35, "Vzz_axis": "at right angles to c", "isotope": "17O", "quadrupole_coupling_size_MHz": 1.49, "highest_NQR_line_MHz": 0.436}}}, "ground_state": {"method": "r²SCAN+U", "program": "dft", "energy_above_hull_meV_per_atom": 0, "magnetic_order": "antiferromagnetic"}, "notes_on_the_results": {"notes": ["By Löwdin's projections, O1's p orbital along the axis of Vzz holds 1.64 electrons, and the two across it 1.65 each on average; O2's p orbital along the axis of Vzz holds 1.71 electrons, and the two across it 1.64 each on average. These counts move charge from anions to cations, so they compare only between sites with like neighbours, and to about 0.03 electron. So small an imbalance says little about the gradient.", "The remaining notes are on the crystal's structure and ground state.", "The crystal's relaxation began in space group Fm-3m with 10 atoms in the primitive cell, and didn't keep that symmetry.", "Against the structure on which the magnetic orders were first compared, the lowest one's relaxation strains the crystal by up to 1.4% and shifts atoms by up to 0.05 Å.", "The electrons with a U may settle in several states, and this is the lowest that a search found in this cell."]}, "run_times": {"this_property": ["r²SCAN+U single point with electric field gradients (40 atoms, 128 k-points, spin-polarised): 1.8 min on 16 vCPUs (AMD EPYC).", "r²SCAN+U single point (40 atoms, 128 k-points, spin-polarised): 3.5 min on 16 vCPUs (AMD EPYC).", "Together these used 85 vCPU-minutes."]}}